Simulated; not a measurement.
{"formula": "MgZn3O4", "space_group": "Cm", "property": "point defect", "of": {"defect": "Li on Mg's site"}, "method": {"name": "DD-RSH-CAM supercell at one k-point, with the atoms held where r²SCAN left them after a search in PBEsol, and corrected for its size", "program": "VASP 6.6.1, with our DFT code for the band gap and the permittivities, and pydefect 0.10.1 for the correction", "known_error": "Four deep acceptors' levels were 0.4 to 1.2 eV deeper than measured."}, "notes": ["Charges from +1 to −1 were calculated, in a supercell of 72 atoms whose images lie 9.8 Å apart. There, at one mean-value k-point, away from Γ, VASP relaxed eight defect structures with PBEsol, and then, with r²SCAN, the best at each charge that the defect held. A relaxation stops, often at its first step in the second functional, once it is predicted to gain under 4 meV more in the first or 8 meV in the second, and that gain is counted. One that runs out of steps may have up to 50 meV left. The size correction (after Kumagai and Oba) uses a static permittivity of 7.6 to 8.6 by axis.", "VASP then ran DD-RSH-CAM on four of the defect's structures and on the perfect cell, with the atoms held. Those are the states that were stable in r²SCAN or might become so, and the hybrid hasn't tested any other charge. The valence-band top is the perfect cell's highest level, moved by r²SCAN's step from its k-point to the true top, and the gap of 4.7 eV is DD-RSH-CAM's by our DFT code. DD-RSH-CAM's share of exact exchange falls from 100% at short range to 26% at long range, which is the inverse of the crystal's electronic permittivity, and is half way between at 0.3 Å.", "This Li has no valence electron left to give once the defect's charge is −1, so at +1 the further holes are on the host's atoms, some of which may have formed a new bond. Only the nearest neighbours are listed, so longer bonds may be left out.", "In our tests on nine oxides of Zn, Cd or main-group metals, DD-RSH-CAM's gap was always wider than the measured one, by 0.7 eV on average. So this gap may be too wide, and levels may lie nearer one edge or both than is given.", "The remaining notes are on the crystal's structure and ground state.", "The gap of an oxide of Zn, Cd, In or tetravalent Sn in r²SCAN is often half the real one."], "caution": "Some of these results are doubtful; see the notes after them.", "structure": {"cell": {"a": 11.784, "b": 3.25, "c": 5.609, "beta": 118.43}, "sites": [["Mg", "2a", 0, 0, 0], ["Zn", "2a", 0.2474, 0, 0.9094], ["Zn", "2a", 0.4985, 0, 0.495], ["Zn", "2a", 0.7481, 0, 0.4147], ["O", "2a", 0.0565, 0, 0.7219], ["O", "2a", 0.3064, 0, 0.3042], ["O", "2a", 0.5571, 0, 0.2204], ["O", "2a", 0.8096, 0, 0.8084]], "relaxed_in": "r²SCAN", "starting_structure": "a calculated one from the Materials Project"}, "values": {"host_band_gap_eV": 4.74, "stable_charges": [1, 0, -1], "further_charges_may_be_stable": true, "transition_levels": [{"charges": "+1/0", "above_valence_band_eV": 0.39, "below_conduction_band_eV": 4.35}, {"charges": "0/-1", "above_valence_band_eV": 1.68, "below_conduction_band_eV": 3.05}]}, "ground_state": {"method": "r²SCAN", "program": "our DFT code", "energy_above_hull_meV_per_atom": 25, "magnetic_order": "none"}, "notes_on_the_results": {"notes": ["As the Fermi level rises through the gap, the defect's charge goes from +1 to 0, then −1. (+1/0) lies 0.39 eV above the valence-band top and 4.35 eV below the conduction-band bottom. (0/−1) lies 1.68 eV above the valence-band top and 3.05 eV below the conduction-band bottom.", "Counting from the valence-band top, the study from r²SCAN's energies, in HSE06's gap of 3.1 eV, has (0/−1) at 0.69 eV. That puts (0/−1) 2.39 eV below HSE06's conduction-band bottom. That study's energy at a charge of 0 isn't plain r²SCAN's, whose self-interaction tends to spread a carrier. The trapped hole's energy is taken from its orbital, as calculated in the same structure without that carrier.", "At a charge of −1, it has 4 O at 1.97 Å, where Mg had 4 O at 1.96 Å. At a charge of 0, with one unpaired electron and 83% of the atoms' spin on one O, it has 3 O at 1.91 Å, where Mg had 4 O at 1.96 Å (of which 1 O is now 2.34 Å away). At a charge of +1, it has 4 O at 1.85 to 1.93 Å, where Mg had 4 O at 1.96 Å, and lies 0.4 Å off the site, and 2 O atoms have moved 0.9 Å off their sites.", "At a charge of +1, DD-RSH-CAM leaves a force of 1.5 eV/Å, net of any in the perfect cell, on an atom, so that state might gain up to some tenths of an eV by relaxing. With self-interaction taken out, the study in r²SCAN traps a hole 0.69 eV from the valence-band top, at a charge of 0. Methods can differ by half an eV or more on such a carrier, even on one structure.", "No starting structure put a second hole into the first one's distortion, so a state with two may lie lower than any here, which would deepen its level or add one."]}, "run_times": {"this_property": ["Our DFT code, r²SCAN DFPT permittivity and Born charges with their ground state (8 atoms, 160 k-points, further k-points of its own for the field's response): 32 s on 16 vCPUs (AMD EPYC).", "Our DFT code, RPA@r²SCAN dielectric matrix at one q-point with its ground state (8 atoms, 6 k-points, 848 empty bands, 150 eV screening cutoff): 21 s on 4 vCPUs (AMD EPYC).", "Our DFT code, DD-RSH-CAM single point (8 atoms, 108 k-points): 32 s on 16 vCPUs (AMD EPYC).", "Our DFT code, DD-RSH-CAM's screened stand-in single point with band energies (8 atoms, 108 k-points, bands at 1 k-point): 34 s on 16 vCPUs (AMD EPYC).", "Our DFT code, r²SCAN single point (8 atoms, 96 k-points): 5 s on 4 vCPUs (AMD EPYC 9R45).", "Our DFT code, HSE06 single point with band energies (8 atoms, 108 k-points, bands at 1 k-point): 26 s on 16 vCPUs (AMD EPYC).", "Our DFT code, r²SCAN single point with band energies (8 atoms, 225 k-points, bands at 4 k-points): 7 s on 4 vCPUs (Intel Xeon 6975P-C).", "Our DFT code, r²SCAN DFPT Γ-point phonons, permittivity and Born charges with their ground state (8 atoms, 160 k-points, further k-points of its own for the field's response): 1.8 min on 4 vCPUs (AMD EPYC 9R45).", "pydefect, finite-size charge corrections, 13 runs: 2 to 4 s each on 4 vCPUs (AMD EPYC), summing to 37 s.", "Its runs, timed or not, include those on the perfect crystal, and the semilocal search for the defect's structures."]}}